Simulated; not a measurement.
{"formula": "KNaHg2Br6", "space_group": "R-3", "property": "electric field gradients and quadrupole couplings", "method": {"name": "r²SCAN+rVV10", "program": "dft", "known_error": "These runs use's own PAW data, which differ from the ground state's."}, "notes": ["The gradients are for atoms at rest. Vzz is the tensor's principal value of largest size. A coupling is the size of eQVzz/h, for the isotope's tabulated quadrupole moment Q (Stone, IAEA, INDC(NDS)-0833, 2021).", "Spin–orbit coupling is left out, which can move the gradients at and beside Hg. In our tests it moved some heavy elements' by next to nothing, and Bi's in Bi₂Se₃ by over half.", "We haven't compared a gradient at Hg with measurement, so the known error doesn't cover it.", "The remaining notes are on the crystal's structure and ground state.", "The gap of a halide in r²SCAN+rVV10 is typically 25 to 35% too narrow, by our tests.", "With spin–orbit coupling a gap in r²SCAN+rVV10 is usually too narrow, so it needn't be nearer the real one than the gap without."], "structure": {"cell": {"a": 7.595, "c": 20.186}, "sites": [["K", "3a", 0, 0, 0], ["Na", "3b", 0, 0, 0.5], ["Hg", "6c", 0, 0, 0.248], ["Br", "18f", 0.0097, 0.318, 0.4186]], "relaxed_in": "r²SCAN+rVV10", "starting_structure": "a calculated one from the Alexandria database"}, "values": {"sites": {"K": {"Vzz_1e21_V_per_m2": 0.38, "asymmetry": 0.0, "isotope": "39K", "quadrupole_coupling_size_MHz": 0.558, "highest_NQR_line_MHz": 0.279}, "Na": {"Vzz_1e21_V_per_m2": 0.103, "asymmetry": 0.0, "isotope": "23Na", "quadrupole_coupling_size_MHz": 0.26, "highest_NQR_line_MHz": 0.13}, "Hg": {"Vzz_1e21_V_per_m2": 53.4, "asymmetry": 0.0, "Vzz_axis": "along c", "isotope": "201Hg", "quadrupole_coupling_size_MHz": 500, "highest_NQR_line_MHz": 250}, "Br": {"Vzz_1e21_V_per_m2": 37.5, "asymmetry": 0.12, "isotope": "79Br", "quadrupole_coupling_size_MHz": 280, "highest_NQR_line_MHz": 140}}}, "ground_state": {"method": "r²SCAN+rVV10", "program": "dft", "energy_above_hull_meV_per_atom": 64, "magnetic_order": "none"}, "run_times": {"this_property": ["r²SCAN+rVV10 single point with electric field gradients (10 atoms, 5×5×5 k-mesh): 25 s on 4 vCPUs (Intel Xeon)."]}}